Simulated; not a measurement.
{"formula": "C12H14N2NiO4", "space_group": "C2/c", "property": "band gap", "method": {"name": "HSE06, without phonons or spin–orbit coupling", "program": "dft", "known_error": "In our tests on 44 magnetic insulators of 3d metals, HSE06 missed the measured gap, mostly an edge of absorption, by 0.7 eV on average, and was usually too wide."}, "notes": ["Excitations within a partly filled d shell can absorb light far below this gap.", "Coordinates of k are in the reciprocal axes of the conventional cell.", "The remaining notes are on the crystal's structure and ground state.", "r²SCAN+rVV10 can choose the wrong magnetic order, or give one to a crystal that really has none."], "values": {"band_gap_eV": 3.91, "gap_type": "indirect, but nearly direct", "valence_top_at": "zone-boundary point k = (0, 0, 0.5)", "conduction_bottom_at": "zone-boundary point k = (1, 0, 0)", "least_direct_gap_eV": 3.93, "least_direct_gap_at": "zone-boundary point k = (1, 0, 0)"}, "structure": {"cell": {"a": 19.021, "b": 6.708, "c": 10.21, "beta": 109.03}, "sites": [["N", "8f", 0.0027, 0.1675, 0.0916], ["H", "8f", 0.0261, 0.2668, 0.0411], ["H", "8f", 0.0312, 0.1112, 0.6878], ["H", "8f", 0.0953, -0.0003, 0.4592], ["H", "8f", 0.1036, 0.2328, 0.5446], ["H", "8f", 0.1071, 0.0523, 0.2074], ["H", "8f", 0.1636, 0.3064, 0.1329], ["H", "8f", 0.2188, 0.381, 0.761], ["Ni", "4e", 0, 0.3505, 0.25], ["C", "8f", 0.0549, 0.0022, 0.6344], ["C", "8f", 0.068, 0.1022, 0.5105], ["C", "8f", 0.1127, 0.4601, 0.8748], ["C", "8f", 0.1836, 0.3521, 0.9397], ["C", "8f", 0.2011, 0.2788, 0.0746], ["C", "8f", 0.2328, 0.3234, 0.8656], ["O", "8f", 0.0554, 0.4219, 0.9078], ["O", "8f", 0.1099, 0.4074, 0.2846]], "relaxed_in": "r²SCAN+rVV10", "starting_structure": "a measured one from the Crystallography Open Database"}, "ground_state": {"method": "r²SCAN+rVV10", "program": "dft", "energy_above_hull_meV_per_atom": 146, "band_gap_eV": 2.55, "magnetic_order": "antiferromagnetic"}, "run_times": {"this_property": ["HSE06 single point with band energies (66 atoms, 15 k-points, bands at 7 k-points, spin-polarised): 4.5 min on 16 vCPUs (AMD EPYC)."]}}